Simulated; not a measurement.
{"property": "binding energies and charge levels of a defect pair", "host": "silicon", "formula": "Si", "space_group": "Fd-3m", "defect": "Te on a site of Si next to an interstitial F", "symbol": "Te_Si–F_i", "method": "The defects' values and the gaps are calculated by DFT, and not measured. The main ones are the hybrid HSE06's, with r²SCAN's beside them where those were obtained. The program is the DFT code, a plane-wave PAW code, at 420 eV, with one mean-value k-point in each supercell. In every functional the cell is held at r²SCAN's lattice, and the host's sites and the distances between them are r²SCAN's. At each charge r²SCAN relaxed many starts in the small cell (sites, bonds made or broken, spins and random moves), and the best of those in the main cell. HSE06 then relaxed the best few at the charges that might be stable, with further starts where a carrier might settle on one atom. In the main cell the lowest states' energies add r²SCAN's change from that k-point to a 2×2×2 mesh. Charged cells have Kumagai and Oba's correction (Phys. Rev. B 89, 195205), by our own code, with the static permittivity. Band edges are the perfect crystal's in the same functional, a hybrid's from a coarse mesh plus r²SCAN's change to a fine one, and they aren't shifted to the measured gap. As a check of the size, r²SCAN's lowest structures were relaxed again in the large cell. There is no spin–orbit coupling, dispersion term or vibrational energy. Each run's spin is collinear and fixed. Open shells with no net spin were tried only on dangling bonds in a covalent crystal, or where some moments had turned over by themselves. Holes on separate anions were mostly tried only with parallel spins, so their net spin is undecided.", "known_error": "Against 60 measured levels of pairs, most of them in Si and none a deep one in an oxide, this method's HSE06 missed by 0.09 eV on average and by at most 0.42, so close levels or spins may be in the wrong order, and 14 of the 60 came out metastable or at or beyond a band's edge. Against 18 measured binding energies HSE06 missed by 0.21 eV on average and by at most 0.74, nearly always binding too strongly. Other functionals' values weren't checked against measurements. Levels in wide-gap oxides and nitrides are probably less sure, since they move with the share of exact exchange. The large cell moved about 95% of r²SCAN's levels and bindings by 0.09 eV or less, though it tends to move a layered host's further. Searching 61 defects again, with three times the random moves, found a lower state in HSE06 for 5 of them, by 0.2 to 0.5 eV, and at 7 of 183 stable charges.", "definitions": "The two parts are nearest neighbours of their kinds of site, and an interstitial lies beside its partner or on an atom beside it. A binding energy is the separate parts' energy less the pair's, so it's positive where they attract. At a fixed charge the parts share it in the cheapest way that their counted states allow, which may leave a hole (h⁺) or an electron (e⁻) to the crystal. At a given Fermi level each has its own stable charge, and electrons come and go at that level. A neutral defect is the lowest of its neutral state and its charged ones with their carriers given to the crystal, at the band's edge or self-trapped. Each charge has the lowest sites, shape and spin that were found for it, so a level may join states on unlike sites. Levels are thermodynamic. Stable charges, structures and unlabelled values are HSE06's. A level at or just beyond an edge is of a localised state, and may lie inside the real gap, above all where HSE06's is too narrow. Another functional's values are for the same charges, from its own valence band, and may lie outside its own gap. They're left out where no such state was obtained in it, or its lowest isn't counted. A state isn't counted if a carrier has over 30% of its weight spread on the far half of the atoms, so shallow, hydrogen-like levels are missing, and such a donor or acceptor shows as charged across the gap. Nor is one in which the host breaks down at an extreme charge, by joining its anions with more holes than the parts bring or by further atoms leaving their sites, though most that have a milder charge's shape do count, as do most pairs with v_O at +2. Such states weren't searched in full. A state's energy is its cell's less the perfect cell's, with its electrons exchanged at the valence band's top and no reservoir for its atoms. Its nearest atoms are in Å from its middle. An atom's moment is the spin in its share of the cell, which can be a neighbour's dangling bond's. A small v is a vacancy.", "notes_with_values_in_HSE06_unless_they_name_another_method": [], "band_gap_eV": {"HSE06": 1.14, "r2SCAN": 0.77}, "binding_energies": {"at_fixed_charge": [{"reaction": "Te_Si(+2) + F_i(-1) → Te_Si–F_i(+1)", "binding_eV": {"HSE06": 1.5, "r2SCAN": 1.47, "r2SCAN_in_the_large_cell": 1.47}}, {"reaction": "Te_Si(+1) + F_i(-1) → Te_Si–F_i(0)", "binding_eV": {"HSE06": 1.11}}], "by_fermi_level_in_HSE06": [{"fermi_level": "the valence band's top", "reaction": "Te_Si(+2) + F_i(+1) + 2 e⁻ → Te_Si–F_i(+1)", "binding_eV": {"HSE06": -0.11}}, {"fermi_level": "mid-gap", "reaction": "Te_Si(+2) + F_i(+1) + 2 e⁻ → Te_Si–F_i(+1)", "binding_eV": {"HSE06": 1.04}}, {"fermi_level": "the conduction band's bottom", "reaction": "Te_Si(0) + F_i(-1) → Te_Si–F_i(0) + e⁻", "binding_eV": {"HSE06": 0.98}}], "between_neutral_defects_in_HSE06": {"binding_eV": {"HSE06": 1.66}, "with_their_carriers_in_the_crystal": ["F_i(+1)"]}}, "stable_charges_in_HSE06": [1, 0], "charge_transition_levels": [{"transition": "(+1/0)", "above_valence_band_eV": {"HSE06": 1.12}, "below_conduction_band_in_HSE06_eV": 0.02}], "parts_alone": {"Te_Si": {"stable_charges_in_HSE06": [2, 1, 0], "charge_transition_levels": [{"transition": "(+2/+1)", "above_valence_band_eV": {"HSE06": 0.74, "r2SCAN": 0.4, "r2SCAN_in_the_large_cell": 0.4}, "below_conduction_band_in_HSE06_eV": 0.41}, {"transition": "(+1/0)", "above_valence_band_eV": {"HSE06": 1.01, "r2SCAN": 0.68, "r2SCAN_in_the_large_cell": 0.66}, "below_conduction_band_in_HSE06_eV": 0.13}]}, "F_i": {"stable_charges_in_HSE06": [1, -1], "charge_transition_levels": [{"transition": "(+1/-1)", "above_valence_band_eV": {"HSE06": 0.8, "r2SCAN": 0.55, "r2SCAN_in_the_large_cell": 0.56}, "below_conduction_band_in_HSE06_eV": 0.34}]}}, "states": [{"method": "HSE06, with r²SCAN's change to the finer mesh in its energy", "charge": 3, "stable_for_fermi_levels_eV": null, "net_spin_μB": 0, "structure": "One F lies between the sites, with 2 Si at 1.72 to 1.80 Å. One Te lies on a 4-fold site of Si, with 4 Si at 2.59 to 2.64 Å and 1 F at 3.03 Å. Those two atoms are 3.03 Å apart. Of the host's other atoms, these have drawn apart: Si–Si from 2.36 to 3.48 Å.", "energy_eV": {"HSE06": -7154.267}, "of_which_Kumagai_Oba_correction_eV": 1.159}, {"method": "HSE06, with r²SCAN's change to the finer mesh in its energy", "charge": 2, "stable_for_fermi_levels_eV": null, "net_spin_μB": 1, "structure": "One F lies between the sites, with 2 Si at 1.74 to 1.83 Å. One Te lies on a 4-fold site of Si, with 4 Si at 2.58 to 2.66 Å and 1 F at 2.96 Å. Those two atoms are 2.96 Å apart. Of the host's other atoms, these have drawn apart: Si–Si from 2.36 to 3.54 Å. Its largest moments, in μB, are 0.33 on Si.", "energy_eV": {"HSE06": -7154.024}, "of_which_Kumagai_Oba_correction_eV": 0.572}, {"method": "HSE06, with r²SCAN's change to the finer mesh in its energy", "charge": 1, "stable_for_fermi_levels_eV": [0.0, 1.12], "net_spin_μB": 0, "structure": "One Te lies on a 4-fold site of Si, with 4 Si at 2.59 to 2.88 Å. One F lies between the sites, with 1 Si at 1.70 Å. Those two atoms are 4.58 Å apart.", "energy_eV": {"HSE06": -7154.921}, "of_which_Kumagai_Oba_correction_eV": 0.176, "nearest_atoms": ["Te 1.32 1.32 -1.32", "F -1.32 -1.32 1.32", "Si -0.34 -0.34 0.34", "Si 0.02 -2.78 2.78", "Si -2.78 0.02 2.78", "Si -2.78 -2.78 -0.02", "Si -0.11 2.85 -2.85", "Si 2.85 2.85 0.11", "Si 2.85 -0.11 -2.85", "Si 1.45 -1.42 1.42", "Si -1.42 -1.42 -1.45", "Si -1.42 1.45 1.42", "Si -1.37 -4.12 1.37", "Si -1.37 -1.37 4.12", "Si -4.12 -1.37 1.37"], "next_state_found": {"method": "HSE06", "higher_by_eV": {"HSE06": 0.35}, "net_spin_μB": 0, "structure": "One Te lies between the sites, with 1 F at 2.51 Å and 6 Si at 2.54 to 3.07 Å. One F lies between the sites, with 1 Si at 1.62 Å. A 4-fold site of Si is empty, 1.29 Å from the Te and 1.22 Å from the F. Those two atoms are 2.51 Å apart."}}, {"method": "HSE06, with r²SCAN's change to the finer mesh in its energy", "charge": 0, "stable_for_fermi_levels_eV": [1.12, 1.14], "net_spin_μB": 1, "structure": "One F lies between the sites, with 1 Si at 1.71 Å. One Te lies on a 4-fold site of Si, with 4 Si at 2.60 to 2.90 Å. Those two atoms are 4.61 Å apart. No atom near it has a moment of 0.1 μB.", "energy_eV": {"HSE06": -7153.796}, "of_which_Kumagai_Oba_correction_eV": 0, "nearest_atoms": ["F -1.33 -1.33 1.33", "Te 1.33 1.33 -1.33", "Si -0.34 -0.34 0.34", "Si 0.00 -2.79 2.79", "Si -2.79 -2.79 0.00", "Si -2.79 0.00 2.79", "Si 2.84 -0.16 -2.84", "Si 2.84 2.84 0.17", "Si -0.17 2.84 -2.84", "Si -1.44 1.43 1.44", "Si -1.44 -1.44 -1.44", "Si 1.44 -1.44 1.44", "Si -4.13 -1.39 1.39", "Si -1.39 -4.13 1.39", "Si -1.39 -1.39 4.13"], "next_state_found": {"method": "HSE06", "higher_by_eV": {"HSE06": 0.37}, "net_spin_μB": 1, "structure": "One Te lies between the sites, with 1 F at 2.51 Å and 6 Si at 2.55 to 3.08 Å. One F lies between the sites, with 1 Si at 1.62 Å. A 4-fold site of Si is empty, 1.27 Å from the Te and 1.26 Å from the F. Those two atoms are 2.51 Å apart. No atom near it has a moment of 0.1 μB."}}, {"method": "HSE06", "charge": -1, "stable_for_fermi_levels_eV": null, "net_spin_μB": 0, "structure": "One F lies between the sites, with 9 Si at 2.35 to 2.94 Å and 1 Te at 2.42 Å. One Te lies on a 4-fold site of Si, with 1 F at 2.42 Å and 4 Si at 2.58 to 2.68 Å. Those two atoms are 2.42 Å apart.", "energy_eV": {"HSE06": -7152.093}, "of_which_Kumagai_Oba_correction_eV": -0.006}], "search": {"charges_tried": [-3, -2, -1, 0, 1, 2, 3, 4, 5], "r2SCAN_relaxations_in_the_small_cell": 498, "r2SCAN_relaxations_in_the_main_cell": 32, "HSE06_relaxations": 12}, "host_crystal": {"lattice": "relaxed in r²SCAN", "primitive_cell_Å": ["0.0000 2.7221 -2.7221", "-2.7221 -2.7221 0.0000", "0.0000 2.7221 2.7221"], "atoms_Å": ["Si -2.0415 0.6805 -2.0416", "Si -0.6805 2.0416 2.0416"], "static_permittivity_in_r2SCAN_xx_yy_zz": [11.7, 11.7, 11.7], "supercells": {"small": {"atoms": 64, "nearest_image_Å": 10.9}, "main": {"atoms": 216, "nearest_image_Å": 16.3, "matrix": [[-3, -6, -3], [-3, 0, 3], [-3, 0, -3]], "k_point": [0.23, -0.23, -0.25]}, "large": {"atoms": 512, "nearest_image_Å": 21.8}}}, "run_times": ["search of many r²SCAN relaxations, four at a time, in the small cell, 13 runs (64 to 65 atoms): 450 to 1,195 s each on 16 vCPUs (AMD EPYC).", "r²SCAN relaxation, in the main cell, 33 runs: 70 to 541 s each on 8 vCPUs (AMD EPYC, Intel Xeon).", "HSE06 band edges, in the primitive cell (2 atoms): 7 s on 32 vCPUs (AMD EPYC).", "r²SCAN band edges, in the primitive cell, 2 runs (2 atoms): 6 to 14 s each on 32 vCPUs (AMD EPYC).", "HSE06 relaxation, in the main cell, 13 runs: 7 to 25 s each on one H100.", "r²SCAN single point, in the main cell on 2×2×2 k-points, 11 runs: 87 to 272 s each on 16 vCPUs (AMD EPYC, Intel Xeon).", "r²SCAN single point, in the main cell, 5 runs: 66 to 173 s each on 8 vCPUs (AMD EPYC).", "r²SCAN relaxation, in the large cell: 113 s on 32 vCPUs (AMD EPYC).", "r²SCAN relaxation, in the large cell, 3 runs: 10 to 16 s each on one H100."]}